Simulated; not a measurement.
{"formula": "Rh3Bi2As2", "space_group": "P2_1/c", "property": "plasma frequency and Fermi velocity", "method": {"name": "r²SCAN", "program": "The DFT code and BoltzTraP2 26.3.1", "known_error": "In our tests on 28 metals, its plasma frequencies missed the measured ones by 13% in the median and were mostly too high, most of all in the magnets Fe and FeSn, at 1.7 and 2.6 times the measured."}, "notes": ["BoltzTraP2 interpolated the bands from 1526 irreducible k-points. The sums over the Fermi surface are at 300 K, without spin–orbit coupling. The plasma frequency is Drude's, unscreened. All electrons are taken to have one mean free path λ, which isn't calculated. Correlations that make electrons heavier are left out."], "values": {"plasma_frequency_eV": 2.91, "rms_fermi_velocity_1e5_m_per_s": 3.18, "resistivity_times_mean_free_path_1e-16_ohm_m2": 20.9, "lowest_plasma_frequency_eV": 2.3, "highest_plasma_frequency_eV": 3.36, "resistivity_times_mean_free_path_along_best_axis_1e-16_ohm_m2": 16.2, "resistivity_times_mean_free_path_along_worst_axis_1e-16_ohm_m2": 28.8}, "structure": {"cell": {"a": 6.637, "b": 6.827, "c": 6.773, "beta": 112.71}, "sites": [["Rh", "2a", 0, 0, 0], ["Rh", "4e", 0.3137, 0.0323, 0.7999], ["Bi", "4e", 0.1433, 0.6524, 0.9009], ["As", "4e", 0.3603, 0.1566, 0.1518]], "relaxed_in": "r²SCAN", "starting_structure": "a calculated one from the Alexandria database"}, "ground_state": {"method": "r²SCAN", "program": "dft", "energy_above_hull_meV_per_atom": 81, "magnetic_order": "none"}, "notes_on_the_results": {"notes": ["The plasma frequency is 3.36 eV along b, 2.97 at 3° from c and 2.30 at 3° from the normal to the bc plane, with a root mean square of 2.91. On their own k-mesh, these sums have 0.65 states per eV and atom at the Fermi level.", "The resistivity times λ is 16.2 × 10⁻¹⁶ Ω m² along b, 21.3 at 5° from c and 28.8 at 5° from the normal to the bc plane, with a harmonic mean of 20.9."]}, "run_times": {"this_property": ["r²SCAN single point with band energies, 8 runs (14 atoms, 168 k-points): from 11 s (bands at 87 k-points) to 78 s (bands at 763 k-points) on 16 vCPUs, summing to 5.0 min.", "BoltzTraP2, band interpolation and Boltzmann transport, 4 runs (14 atoms, 6 bands): from 2 s (87 irreducible k-points) to 11 s (1,526 irreducible k-points) on 4 vCPUs (Intel Xeon), summing to 19 s.", "Together these used 81 vCPU-minutes."]}}